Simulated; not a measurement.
{"subject": "Segregation of In to the coincidence interface of Rh(111) with O-terminated α-quartz SiO2(0001)", "series": ["Guests at the coincidence interface of Rh(111) with O-terminated α-quartz SiO2(0001), in which the guest changes", "In at the interfaces of Rh (fcc), in which the other material or the faces that meet changes"], "method": "Plane-wave PAW r²SCAN, at a cutoff of 540 eV, with no spin–orbit coupling, zero-point energy or entropy. The periodic cell has 160 sites and one guest for every 0.81 nm² of the interface, 9.7 Å from its images. Its size is fixed, and its second interface, whose atoms are held, is 14.8 Å away across the Rh. The learned potential PET-MAD proposed forms at the interface from 41 starts. r²SCAN relaxed 6 of those forms, mostly the likeliest to be lowest. The perfect crystal, in a cell of 108 sites, was searched likewise. The starts had the guest both on sites and in holes, and an atom that it replaces goes to the perfect crystal. A guest beside a vacancy wasn't tried, and a large one may lie lower there. Nor was it tried on the sites of the SiO2 or inside that, where it may lie lower. Relaxations ran to 0.015 eV/Å, looser than the program's default, on 6 k-points with a Gaussian smearing of 0.25 eV. Each energy is a single point on 28 k-points, at a smearing of 0.15 eV, with a search for lower electronic states, extrapolated to no smearing. In those the program solves a few k-points and interpolates to the rest, which isn't its default, and the search's trials take a coarser mesh. The other cells' meshes are about as dense. The other methods are such single points on r²SCAN's lowest structures, scaled to their own volume of Rh: PBEsol (510 eV, lengths × 0.9943) and RPBE (510 eV, lengths × 1.0142). Neighbours are an element's atoms up to 1.25 times as far as its nearest. A segregation energy is a form's energy less that of the guest's lowest form in the perfect crystal, so a negative one means that the interface binds it. Whether the guest would dissolve or precipitate isn't tested.", "known_errors": "In our tests on 6 cases at interfaces, twice the area moved the lowest segregation energy by 0.04 eV on average (8% of the mean size, and at most 0.11 eV), and the change in the work of separation by 0.07 eV on average (8% of the mean size, and at most 0.18 eV). Harder searches on other potentials found a form over 0.05 eV lower, in the bulk or at the interface, in none of 20 random cases, and on the faces in 4 of 20. None of those tests had a compound wire or SiO2. ", "lab_check": "Too few measurements could be compared to pass or fail our segregation energies at interfaces. Against the only one, a loosely measured enthalpy at Al's interface with Al₂O₃, r²SCAN bound the guest too weakly, by 57% of the measured size.", "clean_interface": {"method": "r²SCAN", "surface_cells_of_wire_and_partner": [13, 4], "angle_between_their_shortest_lattice_vectors_deg": 13.9, "wire_strain_percent": 0, "partner_principal_strains_percent": [-1.5, -1.5], "wire_thickness_A": 14.8, "partner_thickness_A": 11.1, "wire_atoms_in_a_full_layer": 13, "wire_atoms_added_at_the_interface": 1, "wires_outer_layers": [{"atoms": 1, "spacing_from_the_partners_first_layer_A": -0.61}, {"atoms": 13, "spacing_from_the_partners_first_layer_A": 1.71}], "pairs_across_the_interface": {"Rh-O": {"shortest_A": 1.97, "within_2.5_A": {"pairs_per_nm2": 20.9, "mean_A": 2.13}}, "Rh-Si": {"shortest_A": 2.73, "within_3.04_A": {"pairs_per_nm2": 3.7, "mean_A": 2.9}}}, "parted_face": "The faces keep the interface's own arrangement or number of atoms, so they aren't both perfect.", "work_of_adhesion_against_a_perfect_face_J_m2": 3.69, "work_of_parting_one_layer_within_the_wire_J_m2": 4.72, "bonds_that_the_partners_bare_face_formed_A": {"O-O": [1.61, 1.61, 1.61, 1.61]}, "found_by": "learned potentials' searches over translations and the number of the wire's atoms, with the lowest forms relaxed in r²SCAN. The orientation and termination were chosen, and the interface was kept sharp."}, "in_the_perfect_crystal": [{"form": "in place of Rh", "r²SCAN": {"site_without_the_guest": {"neighbours": "12 Rh at a mean 2.69 Å", "Voronoi_volume_A3": 13.7}, "guest_to_neighbours_A": {"Rh": [2.74, 2.74, 2.74, 2.74, 2.74, 2.74, 2.74, 2.74, 2.74, 2.74, 2.74, 2.74]}, "guest_Voronoi_volume_A3": 14.5, "largest_move_of_the_host_A": 0.05, "guest_Bader_charge_e": 0.82}}], "at_the_interface": [{"form": "in place of Rh, 0.9 Å from the plane", "such_places_per_nm2": 1.23, "r²SCAN": {"site_without_the_guest": {"neighbours": "1 O at a mean 2.26 Å and 9 Rh at a mean 2.68 Å", "Voronoi_volume_A3": 13.5}, "guest_off_that_site_A": 0.56, "guest_to_neighbours_A": {"O": [2.18, 2.55], "Rh": [2.7, 2.7, 2.72, 2.74, 2.82, 2.9, 3.1, 3.17, 3.22, 3.3]}, "guest_Voronoi_volume_A3": 15.3, "largest_move_of_the_host_A": 0.68, "guest_Bader_charge_e": 1.13, "segregation_energy_eV": -1.15}}, {"form": "in place of Rh, 0.9 Å from the plane (the roomiest site)", "such_places_per_nm2": 1.23, "r²SCAN": {"site_without_the_guest": {"neighbours": "1 O at a mean 2.27 Å and 9 Rh at a mean 2.69 Å", "Voronoi_volume_A3": 14.9}, "guest_to_neighbours_A": {"Rh": [2.71, 2.71, 2.73, 2.74, 2.77, 2.77, 2.85, 2.88, 2.89], "O": [2.88, 3.12, 3.14, 3.26], "Si": [3.29]}, "guest_Voronoi_volume_A3": 16.9, "largest_move_of_the_host_A": 0.98, "guest_Bader_charge_e": 0.87, "segregation_energy_eV": -1.05}}, {"form": "in place of Rh, 0.9 Å from the plane", "such_places_per_nm2": 1.23, "r²SCAN": {"site_without_the_guest": {"neighbours": "1 O at a mean 2.27 Å and 9 Rh at a mean 2.69 Å", "Voronoi_volume_A3": 14.8}, "guest_off_that_site_A": 0.37, "guest_to_neighbours_A": {"O": [2.28], "Rh": [2.7, 2.71, 2.74, 2.74, 2.79, 2.83, 2.92, 3.0, 3.0]}, "guest_Voronoi_volume_A3": 16.0, "largest_move_of_the_host_A": 0.17, "guest_Bader_charge_e": 1.01, "segregation_energy_eV": -1.0}}, {"form": "in place of Rh, 0.9 Å from the plane", "such_places_per_nm2": 1.23, "r²SCAN": {"site_without_the_guest": {"neighbours": "1 O at a mean 2.20 Å and 9 Rh at a mean 2.69 Å", "Voronoi_volume_A3": 14.3}, "guest_off_that_site_A": 0.53, "guest_to_neighbours_A": {"O": [2.16, 2.4], "Rh": [2.69, 2.73, 2.74, 2.81, 2.83, 2.94, 3.05, 3.06, 3.1]}, "guest_Voronoi_volume_A3": 15.1, "largest_move_of_the_host_A": 0.29, "guest_Bader_charge_e": 1.18, "segregation_energy_eV": -0.97}}, {"form": "in place of Rh, 0.7 Å from the plane (the tightest site)", "such_places_per_nm2": 1.23, "r²SCAN": {"site_without_the_guest": {"neighbours": "2 O at a mean 2.09 Å and 9 Rh at a mean 2.76 Å", "Voronoi_volume_A3": 13.0}, "guest_to_neighbours_A": {"O": [2.13, 2.16], "Rh": [2.73, 2.75, 2.79, 2.79, 2.81, 2.85, 2.95, 2.95, 2.98]}, "guest_Voronoi_volume_A3": 14.2, "largest_move_of_the_host_A": 0.24, "guest_Bader_charge_e": 1.23, "segregation_energy_eV": -0.9}}, {"form": "in place of Rh, 1.0 Å from the plane", "such_places_per_nm2": 1.23, "r²SCAN": {"site_without_the_guest": {"neighbours": "2 O at a mean 2.42 Å and 9 Rh at a mean 2.67 Å", "Voronoi_volume_A3": 13.4}, "guest_off_that_site_A": 0.38, "guest_to_neighbours_A": {"O": [2.17, 2.33], "Rh": [2.69, 2.7, 2.74, 2.75, 2.81, 2.84, 2.87, 2.93, 2.99]}, "guest_Voronoi_volume_A3": 14.3, "largest_move_of_the_host_A": 0.24, "guest_Bader_charge_e": 1.17, "segregation_energy_eV": -0.81}}], "lowest_form": {"segregation_energy_eV": {"r²SCAN": -1.15, "PBEsol": -1.11, "RPBE": -1.08}, "agreement": "The methods agree on the sign. In r²SCAN, PBEsol and RPBE the interface binds the guest. They span 0.07 eV, or 6% of the largest."}, "cohesion": {"method": "The cell is parted between its two materials by 13 Å of vacuum, with a dipole correction, and relaxed. The change in the work of separation is the guest's energy on the faces less that in its lowest form at the interface (Rice and Wang's measure), so a positive one strengthens it and a negative one embrittles it. This is ideal brittle parting, with no plasticity, and it matters only as far as the guest gathers there. r²SCAN relaxed 2 of the potential's forms on the faces. The two materials stay joined at the cell's second interface.", "lab_check": "This sort missed its lab check, of the sign of a guest's effect on adhesion. With the guest in the lowest form that counted on either face, r²SCAN (in some cases r²SCAN+rVV10) had the right sign in 12 of 13 cases where it lowers a measured adhesion, and in 6 of 11 where it raises one (3 of 11 before we found values on oxides' faces unsound, and stopped counting them). With the guest kept on the wire's face those were 9 of 13 and 9 of 11. Most of the measurements are loose, and a bare face can be far more reactive than a real one.", "doubts": ["The bare oxygen-rich face is far more reactive than a real one, and the lowest way of pairing its oxygens wasn't searched for.", "Some of these results are doubtful; see the notes after them."], "with_the_guest_on_the_face_of_the_wire": {"form": "in place of Rh, 0.3 Å beyond the outermost plane of the face of Rh, which is only of adatoms", "r²SCAN": {"site_without_the_guest": {"neighbours": "3 Rh at a mean 2.45 Å"}, "guest_off_that_site_A": 0.34, "guest_to_neighbours_A": {"Rh": [2.7, 2.7, 2.71]}, "largest_move_of_the_host_A": 0.05, "guest_Bader_charge_e": 0.48, "change_in_work_function_eV": 0.09, "segregation_energy_eV": -2.02}, "change_in_work_of_separation_eV_per_guest": {"r²SCAN": -0.88, "PBEsol": -1.29, "RPBE": -0.93}, "at_this_coverage": {"r²SCAN": {"J_m2": -0.17, "percent_of_the_clean_work": -4.4}}, "agreement": "The methods agree on the sign. In r²SCAN, PBEsol and RPBE it lowers the work of this parting, which may not be the easiest. They span 0.41 eV, or 32% of the largest."}, "with_the_guest_on_the_face_of_the_other_material": "No value is given. That parting may be the easier one.", "notes_on_the_results": {"doubts": ["In r²SCAN, on the faces, the cell without the guest is magnetic, which may be an artefact.", "So its faces are metastable, and the value of a guest that disturbs them is unsure by up to about 3.2 eV.", "The clean cell has one extra Rh atom in a pocket of the oxide, which the cut leaves as a loosely bound adatom. "]}}, "structure": {"about": "The lowest form at the interface, relaxed in r²SCAN, in Å, from the guest outwards. The interface is normal to z.", "cell": [[9.406, 2.327, 0.0], [-6.718, 6.982, 0.0], [1.248, 0.172, 25.909]], "atoms": "In 0.00 0.00 0.00; O 0.71 -0.19 2.05; O -2.15 0.15 1.36; Rh -1.27 2.29 -0.66; Rh 1.41 2.21 -0.66; Rh -2.66 -0.08 -0.58; Rh -1.26 -2.37 -0.57; Rh 2.74 -0.15 -0.66; Rh 1.43 -2.44 -0.64; O 0.43 -2.65 1.12; Rh -1.27 0.67 -2.75; Si 0.83 -1.78 2.41; Rh 1.40 0.66 -2.77; Rh 0.07 -1.64 -2.77; Rh 2.75 0.09 1.82; O 2.70 1.96 1.16; Si -2.82 1.35 2.24; O -1.62 2.23 2.90; Rh 0.08 2.99 -2.74; O 0.96 2.42 3.11; Rh -2.62 -1.66 -2.66; O 2.46 -1.78 2.79; Rh 2.77 -1.69 -2.73; Si 2.06 3.13 2.17; O 0.02 -2.35 3.67; Si -0.40 2.09 3.93; Rh -3.96 2.24 -0.57; O -2.36 -2.89 2.67; O -3.78 2.32 1.38; O 1.56 4.26 1.12; O -0.46 0.64 4.65; Rh 4.11 -2.39 -0.54; Rh -2.64 2.99 -2.76; Rh -3.98 0.66 -2.71; Rh 2.76 3.01 -2.80; Rh 4.09 0.67 -2.78; Rh -1.29 -3.98 -2.74; O 4.78 0.20 1.55; O -3.65 0.71 3.48; Si -1.52 -2.70 4.05; Rh 0.06 1.44 -4.93; Rh -1.28 -0.88 -4.92; Rh 1.42 -0.89 -4.93; Rh -5.36 -0.07 -0.60; Rh 5.39 0.00 -0.52; O -2.04 -1.48 4.96; Si 3.37 -1.79 4.18; Rh -2.62 1.46 -4.95; Rh 2.77 1.45 -4.93; Si -1.32 -0.24 5.72; Rh 0.07 -3.20 -4.96; O 2.89 -0.65 5.22; O -0.51 3.17 5.12; O 5.47 -2.33 1.22; Si 5.56 -1.06 2.25; O 3.82 1.65 4.59; O 4.86 -1.50 3.65; Rh 5.47 -1.66 -2.68; Rh -1.28 3.79 -4.93; Rh 1.40 3.78 -4.93; Rh -3.95 -0.88 -4.93; Rh -2.62 -3.21 -4.89; Rh 4.11 -0.87 -4.94; Rh 2.77 -3.20 -4.94; O -1.59 -4.06 4.89; O 3.18 -3.24 4.82; Si -5.10 0.80 4.15; Rh -5.32 2.98 -2.74; Si 3.38 0.77 5.87; O -0.31 -0.76 6.87; O -2.51 0.58 6.44; O -6.18 1.40 3.09; Rh -6.65 2.25 -0.64; O 1.12 -2.85 6.41; Rh 0.07 -0.11 -7.12; O 2.16 1.47 6.67; Rh 6.78 -2.37 -0.39; Rh -5.30 1.45 -4.94; Rh -1.27 2.22 -7.13; Rh -2.61 -0.11 -7.13; Rh 1.42 2.22 -7.12; Rh -1.27 -2.44 -7.13; Rh 2.76 -0.12 -7.13; O -5.10 1.75 5.45; Rh 1.41 -2.44 -7.14; Si 0.61 -1.87 7.57; Si -4.44 3.10 6.00; O 1.16 3.86 7.07; O 4.62 0.58 6.88; Si -2.70 1.51 7.75; Rh -3.95 2.21 -7.13; Si 1.97 2.66 7.77; O -3.49 2.84 7.28; O -1.22 1.84 8.29; Rh 4.10 -2.43 -7.14; O 1.84 -1.14 8.31; Rh -5.31 -0.11 -7.12; O 5.73 -1.73 6.56; Rh 5.46 -0.11 -7.12; O -0.19 -2.76 8.64; O -2.72 -2.44 8.45; Si 5.37 -0.61 7.67; O 1.17 2.18 9.09; Rh 1.43 0.65 -9.30; Rh -1.27 0.65 -9.33; Si 6.91 -2.60 5.91; Rh 0.07 -1.66 -9.35; O -3.53 0.86 8.97; Rh 0.08 2.98 -9.33; Rh -2.61 -1.68 -9.30; Si -0.32 1.88 9.62; Rh 2.75 -1.68 -9.32; O 4.39 -1.23 8.77; Si 2.95 -1.28 9.47; Rh -6.65 2.22 -7.14; Si -1.55 -2.92 9.48; Rh -2.61 2.98 -9.32; Rh 6.79 -2.44 -7.13; Rh -3.96 0.65 -9.34; O -5.99 0.84 8.23; Rh 4.10 0.65 -9.33; Rh -1.27 -4.00 -9.33; O -0.20 0.49 10.50; Si -5.05 1.04 9.52; O 2.78 0.00 10.50; Rh 5.45 -1.66 -9.32; O -1.48 -1.84 10.73; O 2.90 -2.61 10.36; O -1.04 2.94 10.66; Rh -5.30 2.98 -9.33; Rh -6.64 0.65 -9.32; O 4.15 2.17 10.63; Rh -1.25 -0.88 -11.53; Rh 0.10 1.44 -11.54; Rh 1.39 -0.89 -11.54; Rh -2.60 1.43 -11.48; O -5.41 2.40 10.29; Rh 2.77 1.43 -11.47; Rh 0.05 -3.21 -11.54; Rh 1.33 0.03 11.97; Rh -1.25 3.78 -11.48; Rh -2.61 -3.22 -11.48; Rh -3.94 -0.87 -11.54; Rh 1.42 3.77 -11.55; Rh 2.75 -3.21 -11.48; Rh 4.10 -0.89 -11.56; Rh -1.37 0.09 12.23; Rh -0.06 -2.30 12.25; Rh 0.03 2.44 12.35; Rh -2.66 2.37 12.24; Rh 2.72 2.37 12.23; Rh 2.66 -2.35 12.28; Rh -2.76 -2.28 12.27; Rh -5.29 1.46 -11.55; Rh 3.99 -0.02 12.23; Rh -4.04 0.02 12.25; O 7.69 -2.04 10.16; Rh 5.38 -2.27 12.26; Rh -5.41 2.39 12.24; Rh 8.03 -2.27 12.15"}, "run_times": ["relaxations with the learned potential PET-MAD, which propose the guest's sites, 3 runs (108 to 160 atoms): 192 to 878 s each on 16 vCPUs (AMD EPYC, Intel Xeon).", "r²SCAN relaxation, 3 runs (108 to 109 atoms): 141 to 1,161 s each on 8 vCPUs (AMD EPYC, Intel Xeon).", "r²SCAN single point, with a search for lower electronic states, in the DFT code, 4 runs (108 to 160 atoms): 40 to 204 s each on one H100.", "r²SCAN single point, with a search for lower electronic states, in the DFT code, 7 runs (108 to 160 atoms): 498 to 2,826 s each on 16 vCPUs (AMD EPYC, Intel Xeon).", "PBEsol stresses of the perfect crystal, for its lattice, in the DFT code (1 atoms): 6 s on 16 vCPUs (AMD EPYC).", "PBEsol single point, with a search for lower electronic states, in the DFT code (108 atoms): 288 s on 16 vCPUs (Intel Xeon).", "PBEsol single point, with a search for lower electronic states, in the DFT code, 3 runs (108 to 160 atoms): 26 to 40 s each on one H200.", "RPBE stresses of the perfect crystal, for its lattice, in the DFT code (1 atoms): 5 s on 16 vCPUs (AMD EPYC).", "RPBE single point, with a search for lower electronic states, in the DFT code (108 atoms): 243 s on 16 vCPUs (Intel Xeon).", "RPBE single point, with a search for lower electronic states, in the DFT code, 6 runs (108 to 160 atoms): 22 to 65 s each on one H100.", "r²SCAN relaxation, 5 runs (160 atoms): 19 to 107 s each on one H100.", "r²SCAN relaxation, 8 runs (160 atoms): 220 to 557 s each on 16 vCPUs (AMD EPYC, Intel Xeon, Intel Xeon 6975P-C).", "r²SCAN single point, with a search for lower electronic states, in the DFT code (160 atoms): 61 s on one H200.", "PBEsol single point, with a search for lower electronic states, in the DFT code, 3 runs (160 atoms): 26 to 55 s each on one H100.", "r²SCAN relaxation (160 atoms): 48 s on one H200."]}